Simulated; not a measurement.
{"series": "Crystals in Pbam with 4+4+4+4 B, 4 Y and 4 X in the primitive cell: Hall coefficients", "what_changes": "the element X, and at times its site or the structure's type", "about": "These values are gathered from the members' own records, and the series may have further members that aren't given here. A pair of members is compared in the methods that have both. The methods disagree on it if two put it in opposite orders, each by more than any stated margin, and it's otherwise too close to tell if one is within that margin. Signs are counted likewise. A percentage is null where the mean size is within the margin. Agreement between methods doesn't show that they're right.", "quantities": [{"quantity": "the mean weak-field Hall coefficient at 295 K, for equal mean free paths, in 1e-10 m³/C", "methods_and_checks": ["Plane-wave PAW DFT, on perfect crystals at zero pressure, some of which may really be disordered, or stable only at another pressure or temperature. The main method is r²SCAN. Every method takes the main one's 0 K lattice. The transport is semiclassical, and the scattering isn't calculated: all states are assumed to have equal paths. The mean is a third of the Hall tensor's trace, and is negative for electrons. Our Hall coefficients missed their lab check, which was fixed beforehand for equal paths. In 15 nonmagnetic compounds at room temperature, two of them silicides and none an aluminide, the main method's differed from the measured ones by a median 59%, with one sign wrong, and 5 of 14 elements' signs were wrong too. For equal times the compounds' differed by 57%, with no sign wrong. With the phonons' own scattering they differed by 39%, with no sign wrong, in the 14 that gave a value. Most of the measurements are of films or were read off figures, and three doubtful ones were left out. Other studies of three of our worst misses, which we looked for only afterwards, differ from those used by up to tenfold and lie nearer to ours, so these figures may overstate our errors up to twofold."], "members": [{"member": "YVB4 (Pbam)", "note": "In r²SCAN its bands' parts of the mean Hall coefficient for equal paths nearly cancel, so unequal scattering could change even its sign. In r²SCAN its ρλ differs 2.3-fold between directions, so a polycrystal's Hall coefficient can lie far from this mean.", "r²SCAN": -9.18, "PBEsol": -6.11, "LAK": -8.87, "HSE06": -7.04, "r²SCAN with spin–orbit coupling": -8.89}, {"member": "YRhB4 (Pbam)", "note": "In HSE06 the program warned of a possible lower state, with a gap or unpaired spins, though true metals can get that warning too. None was searched for. The mean Hall coefficient's sign depends on the scattering: r²SCAN's for equal paths is the opposite of that for equal times, and so may be wrong. In r²SCAN its bands' parts of the mean Hall coefficient for equal paths nearly cancel, so unequal scattering could change even its sign.", "r²SCAN": -1.4, "PBEsol": -0.992, "LAK": -1.64, "HSE06": -2.93, "r²SCAN with spin–orbit coupling": -1.37}, {"member": "YReB4 (Pbam)", "note": "In HSE06 the program warned of a possible lower state, with a gap or unpaired spins, though true metals can get that warning too. None was searched for. The mean Hall coefficient's sign depends on the scattering: r²SCAN's for equal paths is the opposite of that for equal times, and so may be wrong. In r²SCAN its bands' parts of the mean Hall coefficient for equal paths nearly cancel, so unequal scattering could change even its sign.", "r²SCAN": -2.07, "PBEsol": -2.92, "LAK": -2.41, "HSE06": -7.3, "r²SCAN with spin–orbit coupling": 1.02}, {"member": "YOsB4 (Pbam)", "r²SCAN": -8.64, "PBEsol": -8.24, "LAK": -8.92, "HSE06": -9.65, "r²SCAN with spin–orbit coupling": -8.79}], "agreement": {"margin": 0.05, "all methods": {"on_each_member's_sign": {"agree": 3, "disagree": 1}, "on_each_pair's_order": {"agree": 3, "disagree": 3}}, "PBEsol against r²SCAN": {"on_each_member's_sign": {"agree": 4, "disagree": 0}, "on_each_pair's_order": {"agree": 5, "disagree": 1}, "mean_difference": 0.757, "mean_absolute_difference_as_percent_of_the_mean_size": 22.2, "mean_absolute_difference_in_changes_between_members_as_percent_of_their_mean_size": 39.3}, "LAK against r²SCAN": {"on_each_member's_sign": {"agree": 4, "disagree": 0}, "on_each_pair's_order": {"agree": 5, "disagree": 0, "too_close_to_tell": 1}, "mean_difference": -0.137, "mean_absolute_difference_as_percent_of_the_mean_size": 5.5, "mean_absolute_difference_in_changes_between_members_as_percent_of_their_mean_size": 6.7}, "HSE06 against r²SCAN": {"on_each_member's_sign": {"agree": 4, "disagree": 0}, "on_each_pair's_order": {"agree": 4, "disagree": 2}, "mean_difference": -1.41, "mean_absolute_difference_as_percent_of_the_mean_size": 46.5, "mean_absolute_difference_in_changes_between_members_as_percent_of_their_mean_size": 75.7}, "r²SCAN with spin–orbit coupling against r²SCAN": {"on_each_member's_sign": {"agree": 3, "disagree": 1}, "on_each_pair's_order": {"agree": 5, "disagree": 1}, "mean_difference": 0.815, "mean_absolute_difference_as_percent_of_the_mean_size": 16.7, "mean_absolute_difference_in_changes_between_members_as_percent_of_their_mean_size": 33.4}}}, {"quantity": "the mean weak-field Hall coefficient at 295 K, for equal relaxation times, in 1e-10 m³/C", "methods_and_checks": ["Plane-wave PAW DFT, on perfect crystals at zero pressure, some of which may really be disordered, or stable only at another pressure or temperature. The main method is r²SCAN. Every method takes the main one's 0 K lattice. The transport is semiclassical, and the scattering isn't calculated: all states are assumed to have equal times. The mean is a third of the Hall tensor's trace, and is negative for electrons. Our Hall coefficients missed their lab check, which was fixed beforehand for equal paths. In 15 nonmagnetic compounds at room temperature, two of them silicides and none an aluminide, the main method's differed from the measured ones by a median 59%, with one sign wrong, and 5 of 14 elements' signs were wrong too. For equal times the compounds' differed by 57%, with no sign wrong. With the phonons' own scattering they differed by 39%, with no sign wrong, in the 14 that gave a value. Most of the measurements are of films or were read off figures, and three doubtful ones were left out. Other studies of three of our worst misses, which we looked for only afterwards, differ from those used by up to tenfold and lie nearer to ours, so these figures may overstate our errors up to twofold."], "members": [{"member": "YVB4 (Pbam)", "note": "In r²SCAN its bands' parts of the mean Hall coefficient for equal paths nearly cancel, so unequal scattering could change even its sign. In r²SCAN its ρλ differs 2.3-fold between directions, so a polycrystal's Hall coefficient can lie far from this mean.", "r²SCAN": -14.1, "PBEsol": -13.0, "LAK": -13.2, "HSE06": -15.9, "r²SCAN with spin–orbit coupling": -13.6}, {"member": "YRhB4 (Pbam)", "note": "In HSE06 the program warned of a possible lower state, with a gap or unpaired spins, though true metals can get that warning too. None was searched for. The mean Hall coefficient's sign depends on the scattering: r²SCAN's for equal paths is the opposite of that for equal times, and so may be wrong. In r²SCAN its bands' parts of the mean Hall coefficient for equal paths nearly cancel, so unequal scattering could change even its sign.", "r²SCAN": 1.37, "PBEsol": 0.841, "LAK": 1.02, "HSE06": 2.43, "r²SCAN with spin–orbit coupling": 1.54}, {"member": "YReB4 (Pbam)", "note": "In HSE06 the program warned of a possible lower state, with a gap or unpaired spins, though true metals can get that warning too. None was searched for. The mean Hall coefficient's sign depends on the scattering: r²SCAN's for equal paths is the opposite of that for equal times, and so may be wrong. In r²SCAN its bands' parts of the mean Hall coefficient for equal paths nearly cancel, so unequal scattering could change even its sign.", "r²SCAN": 1.62, "PBEsol": -0.062, "LAK": 1.56, "HSE06": 0.309, "r²SCAN with spin–orbit coupling": 4.41}, {"member": "YOsB4 (Pbam)", "r²SCAN": -8.27, "PBEsol": -8.45, "LAK": -7.5, "HSE06": -7.01, "r²SCAN with spin–orbit coupling": -7.6}], "agreement": {"margin": 0.05, "all methods": {"on_each_member's_sign": {"agree": 3, "disagree": 1}, "on_each_pair's_order": {"agree": 5, "disagree": 1}}, "PBEsol against r²SCAN": {"on_each_member's_sign": {"agree": 3, "disagree": 1}, "on_each_pair's_order": {"agree": 5, "disagree": 1}, "mean_difference": -0.323, "mean_absolute_difference_as_percent_of_the_mean_size": 13.8, "mean_absolute_difference_in_changes_between_members_as_percent_of_their_mean_size": 15.3}, "LAK against r²SCAN": {"on_each_member's_sign": {"agree": 4, "disagree": 0}, "on_each_pair's_order": {"agree": 6, "disagree": 0}, "mean_difference": 0.315, "mean_absolute_difference_as_percent_of_the_mean_size": 8.2, "mean_absolute_difference_in_changes_between_members_as_percent_of_their_mean_size": 8.1}, "HSE06 against r²SCAN": {"on_each_member's_sign": {"agree": 4, "disagree": 0}, "on_each_pair's_order": {"agree": 5, "disagree": 1}, "mean_difference": -0.198, "mean_absolute_difference_as_percent_of_the_mean_size": 21.4, "mean_absolute_difference_in_changes_between_members_as_percent_of_their_mean_size": 20.3}, "r²SCAN with spin–orbit coupling against r²SCAN": {"on_each_member's_sign": {"agree": 4, "disagree": 0}, "on_each_pair's_order": {"agree": 6, "disagree": 0}, "mean_difference": 1.03, "mean_absolute_difference_as_percent_of_the_mean_size": 16.3, "mean_absolute_difference_in_changes_between_members_as_percent_of_their_mean_size": 14.1}}}, {"quantity": "the transverse magnetoresistance at 295 K, in 10 T and for a path of 10 nm, in %", "methods_and_checks": ["Plane-wave PAW DFT, on perfect crystals at zero pressure, some of which may really be disordered, or stable only at another pressure or temperature. The main method is r²SCAN. Every method takes the main one's 0 K lattice. The transport is semiclassical, and the scattering isn't calculated: all states are assumed to have equal paths. It's a mean over three axes at right angles, and has no lab check."], "members": [{"member": "YVB4 (Pbam)", "r²SCAN": 3.5, "PBEsol": 3.4, "LAK": 3.4, "HSE06": 4.3, "r²SCAN with spin–orbit coupling": 3.7}, {"member": "YRhB4 (Pbam)", "note": "In HSE06 the program warned of a possible lower state, with a gap or unpaired spins, though true metals can get that warning too. None was searched for.", "r²SCAN": 1.5, "PBEsol": 1.4, "LAK": 1.5, "HSE06": 1.4, "r²SCAN with spin–orbit coupling": 2.1}, {"member": "YReB4 (Pbam)", "note": "In HSE06 the program warned of a possible lower state, with a gap or unpaired spins, though true metals can get that warning too. None was searched for.", "r²SCAN": 2.7, "PBEsol": 2.8, "LAK": 2.5, "HSE06": 2.2, "r²SCAN with spin–orbit coupling": 2.5}, {"member": "YOsB4 (Pbam)", "r²SCAN": 1.9, "PBEsol": 1.9, "LAK": 1.8, "HSE06": 1.7, "r²SCAN with spin–orbit coupling": 2.4}], "agreement": {"margin": 0.01, "all methods": {"on_each_member's_sign": {"agree": 4, "disagree": 0}, "on_each_pair's_order": {"agree": 6, "disagree": 0}}, "PBEsol against r²SCAN": {"on_each_member's_sign": {"agree": 4, "disagree": 0}, "on_each_pair's_order": {"agree": 6, "disagree": 0}, "mean_difference": -0.025, "mean_absolute_difference_as_percent_of_the_mean_size": 3.1, "mean_absolute_difference_in_changes_between_members_as_percent_of_their_mean_size": 10.3}, "LAK against r²SCAN": {"on_each_member's_sign": {"agree": 4, "disagree": 0}, "on_each_pair's_order": {"agree": 6, "disagree": 0}, "mean_difference": -0.1, "mean_absolute_difference_as_percent_of_the_mean_size": 4.2, "mean_absolute_difference_in_changes_between_members_as_percent_of_their_mean_size": 8.8}, "HSE06 against r²SCAN": {"on_each_member's_sign": {"agree": 4, "disagree": 0}, "on_each_pair's_order": {"agree": 6, "disagree": 0}, "mean_difference": 0.0, "mean_absolute_difference_as_percent_of_the_mean_size": 16.7, "mean_absolute_difference_in_changes_between_members_as_percent_of_their_mean_size": 58.8}, "r²SCAN with spin–orbit coupling against r²SCAN": {"on_each_member's_sign": {"agree": 4, "disagree": 0}, "on_each_pair's_order": {"agree": 6, "disagree": 0}, "mean_difference": 0.275, "mean_absolute_difference_as_percent_of_the_mean_size": 15.6, "mean_absolute_difference_in_changes_between_members_as_percent_of_their_mean_size": 39.7}}}]}